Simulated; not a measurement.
{"formula": "Rb2PtAs2", "space_group": "Cmcm", "property": "Seebeck coefficient against doping and temperature", "of": {"carriers": "electrons"}, "method": {"name": "Boltzmann equation at a constant relaxation time, on r²SCAN's bands with spin–orbit coupling and without rVV10", "program": "The DFT code and BoltzTraP2 26.3.1", "known_error": "In our tests on 18 doped crystals with gaps under 1 eV in r²SCAN, it missed 76 measured coefficients by 24 μV/K in the median, and nine in ten by under 100."}, "notes": ["Each mass is that of one parabolic band with as many electrons and the same conductivity or Seebeck coefficient. Those are of the electrons alone, and count the undoped crystal's own among them.", "While one sign of carrier conducts, the coefficient depends on how the relaxation time changes with energy, and not on its length. The second set of values has scattering in proportion to the density of states, which in doped crystals missed measurements by more, nearly always falling short, and sometimes had the wrong sign.", "The highest power factor is sought among the dopings of 10¹⁷ to 10²¹ per cm³ that give the coefficient the carriers' own sign, and leave the Fermi level within 0.5 eV of the gap.", "Doping only moves the Fermi level in the static crystal's bands, which is crude at 10²¹ per cm³. Phonon drag and polarons are left out, and whether the crystal can be so doped or so heated isn't calculated."], "caution": "Some of these results are doubtful; see the notes after them.", "values": {"net_doping_per_cm3": [1e+18, 1e+19, 1e+20, 1e+21], "seebeck_coefficient_microvolt_per_K": {"300 K": [-633, -435, -241, -72], "600 K": [-216, -480, -308, -116], "900 K": [-44, -158, -321, -143]}, "seebeck_coefficient_with_scattering_by_density_of_states_microvolt_per_K": {"300 K": [-593, -396, -208, -80], "600 K": [-103, -460, -298, -118], "900 K": [92, -32, -305, -141]}, "seebeck_coefficient_by_axis_microvolt_per_K": {"a": {"300 K": [-640, -442, -247, -74], "600 K": [-648, -508, -312, -118], "900 K": [-505, -479, -341, -144]}, "b": {"300 K": [-575, -377, -182, -34], "600 K": [-577, -451, -257, -89], "900 K": [-438, -427, -308, -137]}, "c": {"300 K": [-616, -418, -224, -67], "600 K": [387, -339, -295, -110], "900 K": [347, 292, -206, -133]}}, "conductivity_over_relaxation_time_1e18_per_ohm_m_s": {"300 K": [0.043, 0.43, 4.2, 36], "600 K": [0.11, 0.4, 3.8, 35], "900 K": [1.0, 1.1, 3.7, 33]}, "conductivity_over_relaxation_time_by_axis_1e18_per_ohm_m_s": {"a": {"300 K": [0.1, 1.0, 10, 93], "600 K": [0.19, 0.97, 9.5, 90], "900 K": [1.4, 1.8, 9.2, 86]}, "b": {"300 K": [0.0062, 0.061, 0.53, 2.1], "600 K": [0.0069, 0.035, 0.32, 2.0], "900 K": [0.04, 0.053, 0.25, 1.9]}, "c": {"300 K": [0.02, 0.2, 1.9, 14], "600 K": [0.14, 0.18, 1.5, 13], "900 K": [1.6, 1.3, 1.6, 12]}}, "undoped_seebeck_coefficient_microvolt_per_K": {"300 K": -47, "600 K": -27, "900 K": -30}, "undoped_seebeck_coefficient_with_scattering_by_density_of_states_microvolt_per_K": {"300 K": -114, "600 K": 99, "900 K": 105}, "undoped_seebeck_coefficient_by_axis_microvolt_per_K": {"a": {"300 K": -1171, "600 K": -676, "900 K": -508}, "b": {"300 K": -1090, "600 K": -593, "900 K": -438}, "c": {"300 K": 846, "600 K": 486, "900 K": 351}}, "undoped_conductivity_over_relaxation_time_1e18_per_ohm_m_s": {"300 K": 0.00016, "600 K": 0.11, "900 K": 1.0}, "undoped_conductivity_over_relaxation_time_by_axis_1e18_per_ohm_m_s": {"a": {"300 K": 0.0002, "600 K": 0.14, "900 K": 1.3}, "b": {"300 K": 1.2e-05, "600 K": 0.0049, "900 K": 0.039}, "c": {"300 K": 0.00027, "600 K": 0.18, "900 K": 1.7}}, "undoped_carriers_of_each_sign_per_cm3": {"300 K": 1900000000000000.0, "600 K": 1.4e+18, "900 K": 1.5e+19}, "fermi_level_above_the_conduction_band_bottom_eV": {"300 K": [-0.13, -0.07, 0.0, 0.11], "600 K": [-0.27, -0.19, -0.06, 0.1], "900 K": [-0.29, -0.27, -0.14, 0.08]}, "conductivity_mass_in_electron_masses": {"300 K": [0.65, 0.65, 0.67, 0.78], "600 K": [0.74, 0.74, 0.74, 0.81], "900 K": [0.79, 0.79, 0.8, 0.85]}, "seebeck_mass_in_electron_masses": {"300 K": [3.0, 2.9, 2.9, 2.5], "600 K": [2.6, 2.6, 2.5, 2.2], "900 K": [2.2, 2.2, 2.2, 1.9]}, "highest_power_factor_over_relaxation_time_1e10_W_per_m_K2_s": {"300 K": 29, "600 K": 54, "900 K": 71}, "doping_at_that_power_factor_per_cm3": {"300 K": 3e+20, "600 K": 5e+20, "900 K": 7e+20}, "seebeck_coefficient_at_that_power_factor_microvolt_per_K": {"300 K": -157, "600 K": -173, "900 K": -179}, "gap_of_these_bands_eV": 0.6}, "structure": {"cell": {"a": 6.592, "b": 14.595, "c": 6.214}, "sites": [["Rb", "4c", 0, 0.2048, 0.25], ["Rb", "4c", 0, 0.5848, 0.25], ["Pt", "4a", 0, 0, 0], ["As", "8g", 0.1837, 0.8937, 0.25]], "relaxed_in": "r²SCAN+rVV10", "starting_structure": "a calculated one from the Materials Project"}, "ground_state": {"method": "r²SCAN+rVV10", "program": "dft", "energy_above_hull_meV_per_atom": 0, "magnetic_order": "none"}, "notes_on_the_results": {"notes": ["The undoped crystal's own electrons and holes change the coefficient by 10 μV/K or more up to 10¹⁹ per cm³ at 600 K and up to 10²⁰ at 900 K, and the second set's often at heavier doping and lower temperature too. Those values hang on the gap, and on giving electrons and holes the same relaxation time. r²SCAN usually makes a gap too narrow.", "The bands have a gap of 0.60 eV, against a gap of 0.59 eV without spin–orbit coupling.", "Within 0.3 eV of their bottom, the conduction bands have minima at a point near k = (0.53, 0, 0.3) (4 valleys), at the zone-boundary point k = (0.5, 0.5, 0) (one valley, 0.01 eV higher) and at the zone-boundary point k = (0.5, 0.5, 0) (one valley, 0.08 eV higher). Here k is in the reciprocal axes of the conventional cell. Valleys with a barrier of under 15 meV between them count as one. Where two bands cross, the interpolation can make the crossing look like a valley.", "The sums count the calculated bands' states within 1.2 eV of the band edges, with BoltzTraP2's limit on the Fermi function's argument (fd._FD_XMAX) set to 60. For the second set, our script finds the mean squared velocity at each energy in bins of 0.005 meV, on up to eight randomly shifted k-meshes.", "BoltzTraP2 interpolated the bands from 618 k-points that symmetry leaves distinct, and misses further points near the edges by about 1 meV. As a check, the sums were repeated with those further points in the interpolation, with other random shifts. That changes the given tables of Seebeck coefficients and conductivities by 4% or less, with a coefficient's size taken as at least 86 μV/K and at most 500.", "The undoped values hang on the gap, and the coefficient above all on the assumption that electrons and holes have the same relaxation time. At 600 and 900 K the two sets disagree even in its sign, so the bands alone don't settle it. At 300 K they hold only for a perfect crystal, since a real one's defects can outnumber so few carriers.", "The values without an axis are for grains of all orientations side by side. It can conduct under 5% as well along b as it does at best, so the coefficient there is of little use, and a few carriers of the other sign can set it.", "The remaining notes are on the crystal's structure and ground state.", "An estimate puts this formula's other structure higher. It rests on a stored DFT result in the DFT code's r²SCAN, shifted by a fit to the scale of the DFT code's r²SCAN+rVV10. Only the shift depends on a structure that a learned potential relaxed.", "At its size, the gap in r²SCAN+rVV10 is typically 20 to 40% too narrow, by our tests, and can be under half the real one."]}, "run_times": {"this_property": ["r²SCAN single point, 2 runs (10 atoms): 9 s (36 k-points) and 12 s (128 k-points) on 4 vCPUs (AMD EPYC).", "r²SCAN single point with band energies (10 atoms, 96 k-points, bands at 97 k-points): 9 s on 16 vCPUs (AMD EPYC).", "r²SCAN single point with band energies, 3 runs (10 atoms, 96 k-points): from 12 s (bands at 10 k-points) to 21 s (bands at 52 k-points) on 4 vCPUs (AMD EPYC), summing to 53 s.", "r²SCAN+SOC single point with band energies, 4 runs (10 atoms, 64 k-points): from 19 s (bands at 32 k-points) to 78 s (bands at 256 k-points) on 16 vCPUs, summing to 3.1 min.", "BoltzTraP2, band interpolation and Boltzmann transport, 2 runs (10 atoms, 8 bands): 18 s (618 irreducible k-points) and 19 s (658 irreducible k-points) on 4 vCPUs (AMD EPYC).", "BoltzTraP2, band interpolation and search for valleys (10 atoms, 8 bands, 618 irreducible k-points): 11 s on 4 vCPUs (AMD EPYC).", "Together these used 60 vCPU-minutes."]}}